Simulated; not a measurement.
{"formula": "MgPtTe", "space_group": "F-43m", "property": "band gap", "method": {"name": "HSE06, without phonons or spin–orbit coupling, but for the values that name the coupling", "program": "dft", "known_error": "In our tests HSE06 closed several narrow gaps, of up to 0.3 eV, and an optical one of 0.75 eV. A zero can also be false where the real crystal has a lower symmetry."}, "notes": ["The calculation keeps the crystal's symmetry, so it could miss a gap that needs orbitals or charges to order, or atoms to pair."], "structure": {"cell": {"a": 6.354}, "sites": [["Mg", "4a", 0, 0, 0], ["Pt", "4c", 0.25, 0.25, 0.25], ["Te", "4b", 0.5, 0.5, 0.5]], "relaxed_in": "r²SCAN", "starting_structure": "a calculated one from the Open Quantum Materials Database"}, "values": {"band_gap_eV": 0.0, "band_gap_with_spin_orbit_eV": 0.0}, "ground_state": {"method": "r²SCAN", "program": "dft", "energy_above_hull_meV_per_atom": 78, "band_gap_eV": 0.0, "band_gap_with_spin_orbit_eV": 0.0, "magnetic_order": "none"}, "notes_on_the_results": {"notes": ["When HSE06 is made self-consistent with spin–orbit coupling, there is still no gap."]}, "run_times": {"this_property": ["HSE06 single point with band energies (3 atoms, 6×6×6 k-mesh, bands at 2 k-points): 10 s on 16 vCPUs (AMD EPYC).", "HSE06 single point (3 atoms, 6×6×6 k-mesh): 6 s on 16 vCPUs (AMD EPYC).", "r²SCAN+SOC single point with band energies (3 atoms, 432 k-points, with a search for the band edges over many further k-points): 9 s on 4 vCPUs (AMD EPYC).", "HSE06+SOC single point with band energies (3 atoms, 6×6×6 k-mesh, bands at 1 k-point): 33 s on 16 vCPUs (AMD EPYC).", "Together these used 14 vCPU-minutes."]}}